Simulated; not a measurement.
{"formula": "Cs2ZnGe3Se8", "space_group": "P2_12_12_1", "property": "relaxed structure and ground state", "method": {"name": "PBE+D3", "program": "dft", "in_general": "The crystal is relaxed with density functional theory in a plane-wave PAW code, using PBE+D3, with spin. That is PBE, a GGA functional, with the D3(BJ) correction for dispersion forces. DFT starts from a learned potential's guess (PET-MAD or PET-OMat) where that lies near the starting structure, and from the starting structure too where the guess goes far. A few collinear magnetic orders are tried wherever a moment survives, and the relaxation keeps the starting symmetry unless such an order lowers it. All this is at 0 K, for perfectly ordered crystals, without zero-point energy, spin–orbit coupling or a Hubbard U."}, "values": {"volume_Å3_per_atom": 29.74, "density_g_per_cm3": 4.71, "formation_energy_eV_per_atom": -0.636, "band_gap_eV": 1.28, "least_direct_gap_eV": 1.28, "magnetic_order": "none"}, "structure": {"cell": {"a": 7.585, "b": 12.431, "c": 17.662}, "sites": [["Cs", "4a", 0.2475, 0.1838, 0.3478], ["Cs", "4a", 0.2478, 0.1207, 0.9476], ["Zn", "4a", 0.0102, 0.9997, 0.6521], ["Ge", "4a", 0.0076, 0.5186, 0.3477], ["Ge", "4a", 0.2373, 0.5536, 0.6784], ["Ge", "4a", 0.2367, 0.565, 0.0178], ["Se", "4a", 0.0059, 0.8911, 0.0474], ["Se", "4a", 0.0087, 0.8981, 0.2609], ["Se", "4a", 0.0182, 0.1184, 0.7648], ["Se", "4a", 0.0233, 0.121, 0.5406], ["Se", "4a", 0.239, 0.3645, 0.6451], ["Se", "4a", 0.2418, 0.1307, 0.1503], ["Se", "4a", 0.2395, 0.3734, 0.8432], ["Se", "4a", 0.2396, 0.376, 0.0505]], "relaxed_in": "PBE+D3", "starting_structure": "a measured one from the Crystallography Open Database", "before_relaxation": {"space_group": "P2_12_12_1", "cell": {"a": 7.576, "b": 12.619, "c": 17.654}, "sites": [["Cs", "4a", 0.2452, 0.1851, 0.3484], ["Cs", "4a", 0.2486, 0.1255, 0.9464], ["Zn", "4a", 0.0125, 0.9973, 0.6516], ["Ge", "4a", 0.0114, 0.5195, 0.3476], ["Ge", "4a", 0.2362, 0.549, 0.679], ["Ge", "4a", 0.2377, 0.5607, 0.0168], ["Se", "4a", 0.003, 0.8973, 0.0482], ["Se", "4a", 0.0045, 0.9037, 0.2612], ["Se", "4a", 0.0162, 0.1115, 0.7648], ["Se", "4a", 0.0212, 0.1159, 0.5392], ["Se", "4a", 0.2362, 0.367, 0.6411], ["Se", "4a", 0.2372, 0.1281, 0.1502], ["Se", "4a", 0.2383, 0.3751, 0.8447], ["Se", "4a", 0.241, 0.379, 0.0536]]}}, "measured": ["Measured at an unlisted temperature: a = 7.576 Å, b = 12.619 Å and c = 17.654 Å (Morris et al., Chemistry of Materials, 2013; COD 4001807). The relaxed volume is 1.3% smaller. In the measured cell, the relaxed fractional coordinates put every atom within 0.09 Å of its measured place."], "notes_on_the_results": {"notes": ["Relaxed Cs₂ZnGe₃Se₈: space group P2_12_12_1, 56 atoms in the primitive cell, 29.74 Å³ per atom, 4.71 g/cm³", "Neighbours: Cs1 has 11 Se at 3.55 to 4.41 Å, 1 Cs at 4.18 Å, 5 Ge at 4.33 to 4.62 Å and 2 Zn at 4.41 and 4.53 Å [2 more Se at 5.08 to 5.17 Å]. Cs2 has 9 Se at 3.58 to 3.85 Å. Zn has 4 Se (1 at 2.46 and 3 at 2.48 Å) [ZnSe₄ tetrahedron, angles 100 to 116°]. Ge1, Ge2 and Ge3 have 4 Se at 2.33 to 2.44 Å [GeSe₄ tetrahedron, angles 97 to 116°]. Se1, Se2 and Se8 have 2 Ge at 2.40 to 2.44 Å (83 to 100° apart) and 3 Cs at 3.66 to 4.27 Å. Se3 has 1 Ge at 2.33 Å, 1 Zn at 2.48 Å (Ge–Se–Zn 97°) and 3 Cs (1 at 3.67, 1 at 3.77 and 1 at 4.41 Å). Se4 has 1 Ge at 2.33 Å, 1 Zn at 2.48 Å (Ge–Se–Zn 98°) and 3 Cs (1 at 3.76, 1 at 3.84 and 1 at 3.89 Å). Se5 has 2 Ge at 2.42 Å (83° apart) and 2 Cs at 3.78 and 3.91 Å. Se6 has 1 Ge at 2.35 Å, 1 Zn at 2.48 Å (Ge–Se–Zn 103°) and 2 Cs at 3.55 and 3.58 Å. Se7 has 1 Ge at 2.34 Å, 1 Zn at 2.46 Å (Ge–Se–Zn 105°) and 1 Cs at 3.64 Å. The shortest Ge–Ge distance is 3.20 Å and Zn–Ge 3.60 Å.", "Formation energy: −0.636 eV per atom, from bcc Cs (space group Im-3m), hcp Zn (space group P6_3/mmc), Ge (space group Fd-3m) and trigonal Se (space group P3_121).", "Magnetism: no moments survive from a start with parallel spins.", "Band gap (PBE+D3): 1.28 eV, direct, at Γ."]}, "run_times": {"this_calculation": ["The learned potential PET-MAD, first guess at the structure, which DFT may not use (56 atoms): 11 s on 4 vCPUs (Intel Xeon).", "PBE+D3 single point, 2 runs (56 atoms): 35 s (6 k-points, spin-polarised) and 58 s (45 k-points) on 16 vCPUs (AMD EPYC).", "PBE+D3 relaxation (56 atoms, 6 k-points, 8 steps): 49 s on 16 vCPUs (AMD EPYC).", "PBE+D3 single point with band energies, 2 runs (56 atoms, 8 k-points): 52 s (bands at 9 k-points) and 69 s (bands at 27 k-points) on 16 vCPUs (AMD EPYC).", "s-dftd3, D3 dispersion energies at several volumes (56 atoms): 1 s on 4 vCPUs (Intel Xeon).", "Together these used 71 vCPU-minutes."]}}